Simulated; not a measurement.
{"formula": "Mn2Sb3Te", "space_group": "Pm", "property": "Bader charges", "method": {"name": "r²SCAN, with Bader's analysis of the density", "program": "our DFT code", "known_error": "In our tests on over 100 crystals, our DFT code's and VASP's mean charges of an element differed by 0.01 e in the median, and by about 0.3 e at most, in perchlorates, where our DFT code's match a calculation with all the electrons."}, "notes": ["Sites are numbered by element in the order of the structure's list, and are given only where an element's atoms differ by 0.05 e or more.", "A Bader charge is not an oxidation state: in a salt it's usually smaller, and in an alloy it also counts how the atoms share the space.", "Our own script averages the atoms' charges, and gives any maximum of the density on a bond between two like atoms of a non-metal or metalloid to those atoms.", "Electrons between the atoms, as in an electride, count as an atom's unless the density has a maximum there.", "The values leave out spin–orbit coupling.", "The remaining notes are on the crystal's structure and ground state.", "r²SCAN can give a metal moments that are too large, or that the real one lacks, and can choose the wrong order.", "r²SCAN's large moments on Mn made several metals' volumes over 5% too large in our tests."], "caution": "The crystal's structure or ground state is in some doubt; see the notes after the results.", "values": {"mean_charges_e": {"Mn": 0.69, "Sb": -0.27, "Te": -0.57}, "charges_of_unlike_sites_e": {"Mn1": 0.72, "Mn2": 0.66, "Sb1": -0.36, "Sb2": -0.3, "Sb3": -0.15}, "mean_basin_volumes_Å3": {"Mn": 13.9, "Sb": 30.7, "Te": 32.8}}, "structure": {"cell": {"a": 5.606, "b": 3.991, "c": 6.818, "beta": 89.47}, "sites": [["Mn", "1a", 0, 0, 0], ["Mn", "1b", 0.4921, 0.5, 0.4935], ["Sb", "1a", 0.1906, 0, 0.6275], ["Sb", "1a", 0.7976, 0, 0.3691], ["Sb", "1b", 0.7086, 0.5, 0.8543], ["Te", "1b", 0.3039, 0.5, 0.1232]], "relaxed_in": "r²SCAN", "starting_structure": "a calculated one from the Open Quantum Materials Database"}, "ground_state": {"method": "r²SCAN", "program": "our DFT code", "energy_above_hull_meV_per_atom": 105, "magnetic_order": "antiferromagnetic", "kind_of_order_is_decided_in_this_method": false}, "notes_on_the_results": {"notes": ["The remaining notes are on the crystal's structure and ground state.", "The magnetic order is undecided, since the lowest states are too close to rank with confidence."]}, "run_times": {"this_property": ["Our DFT code, r²SCAN single point with Bader charges (12 atoms, 288 k-points, spin-polarised): 59 s on 16 vCPUs (AMD EPYC)."]}}